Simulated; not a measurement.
{"formula": "BaGaSn2", "space_group": "P2_1/m", "property": "orbital make-up of the electronic states", "method": {"name": "r²SCAN, with Löwdin's projections of the states", "program": "our DFT code", "known_error": "In our tests on 61 crystals, our DFT code and VASP agreed within 0.05 eV on a centre and 1 point on a share nine times in ten, but another choice of orbitals often changes a share by 10 to 60% of itself, and typically moves a centre by 0.1 eV, or by 0.3 for an early metal's d and 0.7 for a metal's p."}, "notes": ["Our DFT code projects the states on free atoms' orbitals, made orthogonal by Löwdin's method, and our own script averages over energy, so counts and shares are approximate.", "A shell's centre is the mean energy of the middle 80% of its filled states, over all its element's atoms, and its marks are the means around their 10% and 90% points. Its count includes its share of the bonds, so a formally empty shell has one too.", "Energies are from the Fermi level, and states are counted down to −17 eV. A shell may have gaps between its marks, so its centre is a mean and needn't be a level. Weight in a distant band can pull a mark far out, and the centre too.", "Densities of states are of both spins, and are converged to about 5%, except beside narrow peaks and in dips. Those at the Fermi level are averaged over about 0.1 eV, so beside a steep edge they take in its tail.", "The rest of the states lies in shells that aren't named, such as most elements' outer s, or in no orbital, as between the atoms. Most metals' empty p shells aren't projected on, so their neighbours' counts and shares take in part of that weight.", "The empty d shell of Ba is projected on for the shares, and not for the counts.", "The d shell of Ba is wide enough to take in part of the neighbours' states, so its weight at the Fermi level can be too high.", "These states are calculated without spin–orbit coupling, which would split Ba 5p and Sn 5p.", "The remaining notes are on the crystal's structure and ground state.", "r²SCAN puts grey tin, the reference for Sn, about 0.1 eV per atom too far below white tin, the metal (against the real difference in Mehl et al., arXiv:2010.07168). So a metal's formation energy can be about 0.1 eV too high for each Sn atom, as our fit to measured intermetallics also finds, with a wide scatter. That changes its energy above the hull only where elemental Sn is a competing phase."], "values": {"filled_shells": {"Ba 5p": {"electrons_per_atom": 6.0, "centre_eV": -14.38, "lower_mark_eV": -14.5, "upper_mark_eV": -14.0}, "Ga 4s": {"electrons_per_atom": 1.2, "centre_eV": -6.82, "lower_mark_eV": -9.8, "upper_mark_eV": -3.1}, "Ga 4p": {"electrons_per_atom": 2.3, "centre_eV": -3.7, "lower_mark_eV": -8.7, "upper_mark_eV": -1.1}, "Sn 5s": {"electrons_per_atom": 1.5, "centre_eV": -7.42, "lower_mark_eV": -9.7, "upper_mark_eV": -3.0}, "Sn 5p": {"electrons_per_atom": 2.9, "centre_eV": -2.82, "lower_mark_eV": -7.5, "upper_mark_eV": -0.9}}, "states_at_the_fermi_level_per_eV_per_atom": 0.25, "mean_states_per_eV_per_atom_in_ranges_from_the_fermi_level": {"−1.5 to 0 eV": 0.33, "−0.3 to 0 eV": 0.23, "0 to 0.3 eV": 0.3, "0 to 1.5 eV": 0.52}, "shares_at_the_fermi_level_percent": {"Sn 5p": 41, "Ga 4p": 20, "Ba 5d": 19, "Sn 5s": 9, "Ga 4s": 6, "the rest": 6}, "states_at_the_fermi_level_per_eV_per_atom_of_its_element": {"Ba 5d": 0.19, "Ga 4s": 0.055, "Ga 4p": 0.2, "Sn 5s": 0.045, "Sn 5p": 0.2}}, "structure": {"cell": {"a": 5.441, "b": 4.719, "c": 9.841, "beta": 105.42}, "sites": [["Ba", "2e", 0.0797, 0.25, 0.2131], ["Ga", "2e", 0.2979, 0.25, 0.6429], ["Sn", "2e", 0.5528, 0.25, 0.9224], ["Sn", "2e", 0.7404, 0.25, 0.5075]], "relaxed_in": "r²SCAN", "starting_structure": "a calculated one from the Alexandria database"}, "ground_state": {"method": "r²SCAN", "program": "our DFT code", "energy_above_hull_meV_per_atom": 37, "magnetic_order": "none"}, "notes_on_the_results": {"notes": ["Within 1.5 eV of the Fermi level the density of states, per eV and atom and averaged over about 0.1 eV, is highest (0.68) at +1.35 eV. Within 1.5 eV of the Fermi level it is lowest (0.22) at −0.20 eV."]}, "run_times": {"this_property": ["Our DFT code, r²SCAN single point with density of states, 2 runs (8 atoms, 224 k-points, 1,274-point k-mesh for the density of states): 33 to 35 s each on 16 vCPUs (AMD EPYC).", "Of these, the runs added for the analysis of the shells (methods run: r²SCAN) used 8.8 vCPU-minutes.", "Of these, the runs added for the analysis of the Fermi level (methods run: r²SCAN) used 9.3 vCPU-minutes.", "A calculation may also rest on runs that weren't added for it."]}}